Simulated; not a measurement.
{"property": "capture of carriers at a defect's level", "host": "germanium", "formula": "Ge", "space_group": "Fd-3m", "defect": "W on a site of Ge", "symbol": "W_Ge", "level": "(0/-1)", "series": ["Capture at the levels of W_Ge in germanium", "Capture at the (0/-1) level of W_Ge in germanium, alone and with a neighbouring defect", "Capture at the (0/-1) level of defects on a site of Ge in germanium", "Capture at the (0/-1) level of W on a group-IV site, in several hosts"], "method": "Every value is calculated by DFT, and not measured, in our plane-wave PAW DFT code. Each is under its method's name: the screened hybrid HSE06; DD-r²SCAN, which is r²SCAN with a share of 1/ε∞ = 0.065 of unscreened exact exchange; the middle-range hybrid HISS; or plain r²SCAN, whose gap is too narrow. The cell has 216 sites, on the measured lattice (at 298 K, doi:10.1107/S0021889875010965), with a shifted 2×2×2 k-mesh and smooth cutoffs centred on 360 eV (HSE06 and HISS) and 390 eV (DD-r²SCAN and r²SCAN). The defect's runs and the band edges take large frozen cores for Ge. Each charge's start came from a search of many sites, shapes and spins in r²SCAN and HSE06. HSE06 relaxed those starts. To find two states that a downhill path joins, one charge's structure is then given the other charge and relaxed. Each method relaxed both states at those spins, and followed each along the line through the minima, with closed shells kept unpolarised. Lower electronic states were searched for at both minima's structures, and not at the other points. The points take a looser SCF tolerance than the default, which moved a test's energy by under 0.2 meV. Where the carrier leaves its orbital on the defect, the difference of the two curves is extended as a straight line. Levels have Kumagai and Oba's correction (Phys. Rev. B 89, 195205), and count from that method's own band edges. Cross-sections follow Alkauskas, Yan and Van de Walle (Phys. Rev. B 90, 075202), on each method's anharmonic curves. All take HSE06's electron–phonon coupling with the bands within 26 meV of the edge, uncorrected for the cell's charge, and a point charge's Sommerfeld factor at HSE06's harmonic mean mass. That analysis is by our own code. There is no spin–orbit coupling, dispersion term, vibrational entropy or narrowing of the gap by vibrations.", "lab_check": {"result": "This kind missed most of the marks that were set before it was compared with measurements. Only its levels passed. The figures are HSE06's, mostly for Si, Ge and GaN, and no gate oxide or silicon nitride was checked.", "levels": "Passed in HSE06 and DD-r²SCAN, and missed in the other two. 55 of 57 were found, and missed by 0.13 eV on average (10% of the gap), and by up to 0.67. DD-r²SCAN's missed by 0.13, HISS's by 0.18 and r²SCAN's by 0.28. Differences within a host missed by 0.14 eV, which is 90% of their mean size, though those over 0.2 eV had the right sign in 93% of pairs. The only three in oxides (Ga₂O₃ and ZnO) were all about 0.4 eV too shallow (34 to 71% of their depth). HSE06's gaps of GaN and AlN are 8% too narrow, and the other hybrids' 5 to 16% too wide. Oxides' gaps may be further off.", "relaxation_energies": "Missed. 20 were too large by 0.17 eV on average (53% of the measured mean), as an offset and not a factor, and the other hybrids' were larger still. In GaN about 0.07 eV of that comes from how the measured ones are defined. Changes within a host were good to 28%, and those over 0.1 eV had the right sign in 96% of pairs. Ten phonon energies were 37% too low, largely as they leave out the ions beyond the cell.", "light": "Missed. All 16 energies were too low, by 0.45 eV on average (17%; DD-r²SCAN's missed by 12% and HISS's by 11%) and by up to 1.3 in ZnO, though changes over 0.2 eV within a host all had the right sign. Ten widths in GaN were within 11% on average, but their order was unreliable.", "cross_sections": "Missed badly. 30 of 44 got a value. The 16 that release under three times their relaxation energy were off by a median factor of 10, and by up to 10⁵. The other 14 were off by a median factor of about 6,000, and by up to 10¹⁰ or more, nearly all too low, as were all 7 at attractive centres.", "barriers": "Missed. The cross-sections' own had a value for only 11, which missed by 0.02 eV on average, or as much as their size. Of the 16 classical barriers on the curves, 8 were under 0.1 eV, and the rest were 0.12 to 2.3 eV. So a high barrier or a small cross-section here doesn't show that the real capture is slow."}, "known_error": "A random sample, of 69 levels of 25 defects, was repeated in HSE06 in a cell about twice as large, at one k-point. In gaps over 2 eV the levels moved by 0.3% of the gap on average, the relaxation energies by 1.5% of their mean and the barriers by 5% of theirs. In narrower gaps those were 1.3%, 7% and 27%, the last mostly in a few cases. Cross-sections typically moved under twofold, but at worst by over 10⁵ (in Ge). By the later, fuller set of those repeats, about one in nine distances between the minima, and one in seven Huang–Rhys factors, moved by 10% or more. Searching 26 crossings in all coordinates changed their barriers by about 20% of their mean, and lowered 5 by over 0.1 eV. In a small cell, VASP's HSE06 repeated 172 sums of the two relaxation energies to 0.3% of their mean in the wider gaps, and to 0.5% in the narrower. In one more it ended in another electronic state, and was 55% higher. A barrier that rests on an extended curve is rough. Searching 47 defects again, with three times the random moves, found a state that was over 0.1 eV lower at 5 of their 154 stable charges (3%), all in oxides.", "definitions": "Q is the mass-weighted distance along the straight line from the higher charge's minimum (x = 0) to the lower's (x = 1). A charge's relaxation energy is its energy at the other's structure above its own minimum. Its phonon energy is from the cell's curvature along Q about that minimum, and its Huang–Rhys factor counts the phonons in its relaxation. A barrier on the curves is the least classical energy at which the two states meet, with the carrier at its band's edge. Tunnelling or a crossing off the line can make a real activation energy far lower, and a repulsive centre's field adds to it. Marcus's is (released − λ)²/4λ, for the mean relaxation energy λ, where the two are within twofold. A capture is inverted if it releases more than the final charge's relaxation energy. Light's energies are vertical ones, between the level and that band's edge. They're given where they lie in the gap and both charges keep the carrier on the defect, and don't show that it glows. A width is at half height, for a Gaussian. It takes one vibration along the line for all those in the cell, and so is narrower than they would give wherever soft and stiff ones both take part. A cross-section is for direct capture by many phonons alone, into one final structure, and is the coefficient over √(3kT/m), with the density-of-states mass. It leaves out capture through excited or hydrogen-like states, other vibrations, Auger capture and light, so a real one can be far larger. The carrier is taken to be in its band, though many oxides trap holes by themselves. A host's atom between the sites, with an empty site beside it, has sometimes just swung aside by about 1 Å, with its bonds whole. A small v is a vacancy.", "notes_with_values_in_HSE06_unless_they_name_another_method": ["Some of these results are doubtful; see the notes after them."], "band_gap_eV": {"HSE06": 0.79, "DD-r²SCAN": 0.7, "HISS": 1.06, "r²SCAN": 0.45}, "level_above_valence_band_eV": {"HSE06": 0.72, "DD-r²SCAN": 0.69, "HISS": 0.97, "r²SCAN": 0.54}, "distance_between_the_minima_u½Å": {"HSE06": 1.14, "DD-r²SCAN": 1.12, "HISS": 1.05, "r²SCAN": 1.11}, "longest_move_of_an_atom_Å": {"HSE06": 0.05, "DD-r²SCAN": 0.05, "HISS": 0.04, "r²SCAN": 0.04}, "states": [{"charge": 0, "net_spin_μB": 2, "structure_in_HSE06": "One W lies on a 4-fold site of Ge, with 4 Ge at 2.49 Å.", "relaxation_energy_eV": {"HSE06": 0.06, "DD-r²SCAN": 0.06, "HISS": 0.06, "r²SCAN": 0.05}, "phonon_energy_meV": {"HSE06": 19, "DD-r²SCAN": 20, "HISS": 21, "r²SCAN": 19}, "Huang_Rhys_factor": {"HSE06": 3.0, "DD-r²SCAN": 2.9, "HISS": 2.8, "r²SCAN": 2.8}}, {"charge": -1, "net_spin_μB": 1, "structure_in_HSE06": "One W lies on a 4-fold site of Ge, with 4 Ge at 2.45 Å.", "relaxation_energy_eV": {"HSE06": 0.06, "DD-r²SCAN": 0.06, "HISS": 0.06, "r²SCAN": 0.05}, "phonon_energy_meV": {"HSE06": 20, "DD-r²SCAN": 20, "HISS": 21, "r²SCAN": 19}, "Huang_Rhys_factor": {"HSE06": 3.0, "DD-r²SCAN": 2.9, "HISS": 2.8, "r²SCAN": 2.8}}], "electron_capture": {"reaction": "W_Ge(0) + e⁻ → W_Ge(-1)", "centre": "neutral", "energy_released_eV": {"HSE06": 0.07, "DD-r²SCAN": 0.01, "HISS": 0.1, "r²SCAN": -0.09}, "barrier_rests_on_an_extended_curve_in": "HSE06", "barrier_on_the_curves_eV": {"HSE06": 0.0, "DD-r²SCAN": 0.01, "HISS": 0.01, "r²SCAN": 0.09}, "Marcus's_barrier_eV": {"HSE06": 0.0, "DD-r²SCAN": 0.01, "HISS": 0.01, "r²SCAN": 0.09}, "absorbed_light_that_frees_the_carrier_eV": {"HSE06": 0.13, "DD-r²SCAN": 0.07, "HISS": 0.16}, "doubts_on_the_cross_section": "The coupling along the line is very weak, as it is where symmetry forbids it, so other vibrations, or a band just past the edge, may carry the capture.", "direct_multiphonon_cross_section_at_300_K_cm²": {"HSE06": 1.6e-19, "DD-r²SCAN": 3.9e-20, "HISS": 1.6e-19, "r²SCAN": 3.2e-22}, "its_range_among_the_hybrids_in_decades": 0.6, "in_HSE06": {"coupling_eV_per_u½Å": 0.0001, "coupling_taken_at": "W_Ge(-1)", "Sommerfeld_factor_at_300_K": 1.0, "coefficient_at_300_K_cm³_per_s": 4.1e-12, "cross_section_cm²": {"150 K": 2.9e-19, "450 K": 1.1e-19}, "its_activation_energy_near_300_K_eV": -0.02}}, "hole_capture": {"reaction": "W_Ge(-1) + h⁺ → W_Ge(0)", "centre": "attractive", "energy_released_eV": {"HSE06": 0.72, "DD-r²SCAN": 0.69, "HISS": 0.97, "r²SCAN": 0.54}, "barrier_on_the_curves_eV": {"HSE06": 2.36, "DD-r²SCAN": 2.19, "HISS": "over 2.5", "r²SCAN": 1.26}, "Marcus's_barrier_eV": {"HSE06": 1.87, "DD-r²SCAN": 1.72, "HISS": "over 2.5", "r²SCAN": 1.06}, "emitted_light_eV": {"HSE06": 0.66, "DD-r²SCAN": 0.63, "HISS": 0.91}, "its_width_at_0_K_eV": {"HSE06": 0.08, "DD-r²SCAN": 0.08, "HISS": 0.08}, "absorbed_light_that_frees_the_carrier_eV": {"HSE06": 0.78, "HISS": 1.02}, "doubts_on_the_cross_section": "In HSE06 the capture releases over three times its relaxation energy, where one vibration gives far too little, and other routes usually take over. The coupling along the line is very weak, as it is where symmetry forbids it, so other vibrations, or a band just past the edge, may carry the capture. The coupling is that of one of several orbitals of nearly the same energy, so the carrier's own may differ. An attractive centre often captures much faster through its hydrogen-like states.", "direct_multiphonon_cross_section_at_300_K_cm²": {"HSE06": "under 1e-24", "DD-r²SCAN": "under 1e-24", "HISS": "under 1e-24", "r²SCAN": "under 1e-24"}, "in_HSE06": {"coupling_eV_per_u½Å": 0.0001, "coupling_taken_at": "W_Ge(0)", "Sommerfeld_factor_at_300_K": 3.2}}, "agreement_between_methods": {"the_level_lies": {"in the gap's upper half": "HSE06, DD-r²SCAN and HISS", "outside the gap": "r²SCAN"}, "the_lower_barrier_on_the_curves_is": {"the electron's": "HSE06, DD-r²SCAN, HISS and r²SCAN"}, "the_electron's_capture_is": {"inverted": "HSE06 and HISS", "not inverted": "DD-r²SCAN and r²SCAN"}, "the_hole's_capture_is": {"inverted": "HSE06, DD-r²SCAN, HISS and r²SCAN"}, "range_of_λ_among_the_hybrids_as_percent_of_its_mean": 1}, "atoms_in_HSE06": {"orbital_that_takes_the_carrier": "By Löwdin's projections at x = 0.5 and one k-point, which can make like atoms differ, it has 67% on W1 (mostly d), and 4% on the half of the atoms that is furthest from the defect.", "bonds_and_near_distances_that_change_most_Å_from_0_to_-1": ["Ge3–W1 2.485 → 2.449", "Ge4–W1 2.485 → 2.449", "Ge2–W1 2.485 → 2.449", "Ge1–W1 2.485 → 2.449", "Ge6–Ge1 2.454 → 2.444", "Ge2–Ge5 2.454 → 2.444"], "columns": "atom | place at x = 0, in Å from the defect's middle | move to x = 1, in Å | moments at x = 0 and 1, in μB", "nearest_atoms": ["W1 | 0.00 0.00 0.00 | 0.00 0.00 0.00 | 1.67 0.83", "Ge1 | -1.44 -1.44 1.44 | 0.01 0.01 -0.04 | 0.03 0.02", "Ge2 | -1.44 1.44 -1.43 | 0.01 -0.01 0.04 | 0.03 0.02", "Ge3 | 1.43 1.43 1.44 | -0.01 -0.01 -0.04 | 0.03 0.02", "Ge4 | 1.43 -1.44 -1.44 | -0.01 0.01 0.04 | 0.03 0.02", "Ge5 | -2.84 2.84 0.00 | 0.00 0.00 0.01 | 0.01 0.01", "Ge6 | -2.84 -2.84 0.00 | 0.00 0.00 -0.01 | 0.01 0.01"]}, "curves_in_HSE06": {"columns": "x | Q in u½Å | the cell's energy in eV above its own minimum, of W_Ge(0) | of W_Ge(-1). Brackets mark a point that the curve leaves out, as one charge's electrons are changing their state there or before it, and a dash one that wasn't obtained.", "points": ["-7.13 | -8.11 | 2.582 | –", "-5.13 | -5.84 | 1.386 | –", "-3.29 | -3.75 | 0.589 | –", "-1.56 | -1.77 | 0.136 | (0.329)", "0.00 | 0.00 | 0.000 | 0.059", "0.25 | 0.28 | 0.004 | 0.033", "0.50 | 0.57 | 0.015 | 0.015", "0.75 | 0.85 | 0.033 | 0.004", "1.00 | 1.14 | 0.059 | 0.000", "2.54 | 2.89 | 0.385 | 0.145", "4.11 | 4.68 | 1.034 | 0.611", "5.66 | 6.44 | 2.005 | 1.411", "7.26 | 8.26 | 3.360 | 2.611"]}, "host_crystal": {"primitive_cell_Å": ["0.0000 2.8289 -2.8289", "-2.8285 -2.8288 0.0000", "0.0000 2.8289 2.8289"], "supercell_matrix": [[3, 6, 3], [3, 0, 3], [3, 0, -3]], "nearest_image_Å": 17, "means_over_directions_in_HSE06": {"optical_permittivity": 15.36, "static_permittivity": 15.4}, "masses_of_one_band_and_valley_in_HSE06": {"electron": {"density_of_states": 0.21, "harmonic_mean": 0.12}, "hole": {"density_of_states": 0.39, "harmonic_mean": 0.077}}}, "notes_on_the_results": {"notes_with_values_in_HSE06_unless_they_name_another_method": ["In the search for starts W_Ge(-1) had another spin within 0.1 eV, so its spin is undecided.", "In r²SCAN the level lies outside the gap, so one of the two charges would give up its carrier to a band."]}, "run_times": ["HSE06 relaxation and search for lower electronic states in our DFT code, 3 runs (216 atoms): 42 to 65 s each on one H100.", "HSE06 in our DFT code: both charges' relaxations, the points of both curves, and the searches for lower electronic states (216 atoms): 538 s on one H100.", "HSE06 relaxation of the perfect supercell, and band edges in the primitive cell, in our DFT code (216 atoms): 15 s on one H100.", "HSE06 electron–phonon couplings with the band edges in our DFT code (216 atoms): 431 s on one H100.", "DD-r²SCAN in our DFT code: both charges' relaxations, the points of both curves, and the searches for lower electronic states (216 atoms): 720 s on one H100.", "DD-r²SCAN relaxation of the perfect supercell, and band edges in the primitive cell, in our DFT code (216 atoms): 21 s on one H200.", "HISS in our DFT code: both charges' relaxations, the points of both curves, and the searches for lower electronic states (216 atoms): 579 s on one H100.", "HISS relaxation of the perfect supercell, and band edges in the primitive cell, in our DFT code (216 atoms): 36 s on one H200.", "r²SCAN in our DFT code: both charges' relaxations, the points of both curves, and the searches for lower electronic states (216 atoms): 4,656 s on 32 vCPUs (AMD EPYC 9755).", "r²SCAN relaxation of the perfect supercell, and band edges in the primitive cell, in our DFT code (216 atoms): 46 s on 32 vCPUs (AMD EPYC)."]}